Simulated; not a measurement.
{"formula": "Cu2CdSiSeS3", "space_group": "Cm", "property": "point defect", "of": {"defect": "In on Cd's site"}, "method": {"name": "HSE06 supercell at one k-point, with the atoms held where r²SCAN left them after a search in PBEsol, and corrected for its size", "program": "VASP 6.6.1, with our DFT code for the band gap and the permittivities, and pydefect 0.10.1 for the correction"}, "notes": ["Charges from +1 to −1 were calculated, in a supercell of 48 atoms whose images lie 10.1 Å apart. There, at one mean-value k-point, away from Γ, VASP relaxed nine defect structures with PBEsol, and then, with r²SCAN, the best at each charge that the defect held. A relaxation stops, often at its first step in the second functional, once it is predicted to gain under 4 meV more in the first or 8 meV in the second, and that gain is counted. One that runs out of steps may have up to 50 meV left. The size correction (after Kumagai and Oba) uses a static permittivity of 9.2 to 10.3 by axis.", "Only the nearest neighbours are listed, so longer bonds may be left out.", "The remaining notes are on the crystal's structure and ground state.", "r²SCAN puts Cu's and Ag's filled d levels too high, so such a compound's gap is typically 0.6 to 1.1 eV too narrow, and can close."], "caution": "Some of these results are doubtful; see the notes after them.", "values": {"host_band_gap_eV": 2.09, "stable_charges": [1, 0, -1], "transition_levels": [{"charges": "+1/0", "above_valence_band_eV": 1.64, "below_conduction_band_eV": 0.45}, {"charges": "0/-1", "above_valence_band_eV": 1.76, "below_conduction_band_eV": 0.33}]}, "structure": {"cell": {"a": 7.823, "b": 7.805, "c": 6.473, "beta": 126.49}, "sites": [["Cu", "4b", 0, 0.2357, 0], ["Cd", "2a", 0.4908, 0, 0.4784], ["Si", "2a", 0.9813, 0, 0.4806], ["Se", "2a", 0.3443, 0, 0.7537], ["S", "2a", 0.8945, 0, 0.7394], ["S", "4b", 0.3595, 0.2823, 0.2265]], "relaxed_in": "r²SCAN", "starting_structure": "a calculated one from the Open Quantum Materials Database"}, "ground_state": {"method": "r²SCAN", "program": "our DFT code", "energy_above_hull_meV_per_atom": 14, "magnetic_order": "none"}, "notes_on_the_results": {"notes": ["VASP then ran HSE06 on three of the defect's structures and on the perfect cell, with the atoms held. Those are the states that were stable in r²SCAN or might become so, and the hybrid hasn't tested any other charge. The valence-band top is the perfect cell's highest level, moved by r²SCAN's step from its k-point to the true top, and the gap of 2.1 eV is HSE06's by our DFT code.", "As the Fermi level rises through the gap, the defect's charge goes from +1 to 0, then −1. (+1/0) lies 1.64 eV above the valence-band top and 0.45 eV below the conduction-band bottom. (0/−1) lies 1.76 eV above the valence-band top and 0.33 eV below the conduction-band bottom.", "Counting from the valence-band top, the study from r²SCAN's energies, in the same gap, has (+1/0) at 1.65 eV; (0/−1) at 1.85 eV.", "At a charge of +1, it has 3 S at 2.52 to 2.54 Å and 1 Se at 2.61 Å, where Cd had 3 S at 2.56 Å and 1 Se at 2.63 Å. At a charge of 0, with one unpaired electron and 43% of the atoms' spin on one In, it has 3 S at 2.67 Å and 1 Se at 2.73 Å, where Cd had 3 S at 2.56 Å and 1 Se at 2.63 Å. At a charge of −1, it has 3 S at 2.83 Å, 2 Se at 3.00 to 3.56 Å and 2 Cu at 3.26 to 3.31 Å, where Cd had 3 S at 2.56 Å and 1 Se at 2.63 Å, and lies 0.6 Å off the site.", "The charge 0 is stable by only 0.06 eV, which is within this method's error, so it may not be stable at all."], "on_the_method": {"known_error": "Twenty donors' levels were 0.13 eV from measured ones on average, but the eight deeper than 0.1 eV were 0.3 off and the worst 1.2."}}, "run_times": {"this_property": ["Our DFT code, r²SCAN single point (8 atoms, 60 k-points): 7 s on 4 vCPUs (AMD EPYC 9R45).", "Our DFT code, HSE06 single point with band energies (8 atoms, 100 k-points, bands at 3 k-points): 95 s on 16 vCPUs (AMD EPYC).", "Our DFT code, r²SCAN single point with band energies (8 atoms, 128 k-points, bands at 4 k-points): 14 s on 4 vCPUs (AMD EPYC).", "Our DFT code, r²SCAN DFPT Γ-point phonons, permittivity and Born charges with their ground state (8 atoms, 128 k-points, further k-points of its own for the field's response): 3.9 min on 16 vCPUs (Intel Xeon).", "pydefect, finite-size charge corrections, 10 runs: 2 to 3 s each on 4 vCPUs (AMD EPYC), summing to 25 s.", "Its runs, timed or not, include those on the perfect crystal, and the semilocal search for the defect's structures."]}}